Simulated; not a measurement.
{"formula": "ScZr12In3", "space_group": "P4/mmm", "property": "electric field gradients and quadrupole couplings", "method": {"name": "r²SCAN", "program": "dft", "known_error": "In our tests on 74 crystals, 83 quadrupole couplings of various elements lay typically 10% from the measured ones, and within 25% four times in five, though small ones can be far off."}, "notes": ["The gradients are for atoms at rest. Vzz is the tensor's principal value of largest size. A coupling is the size of eQVzz/h, for the isotope's tabulated quadrupole moment Q (Stone, IAEA, INDC(NDS)-0833, 2021). A site's number counts its element's sites in the structure's order.", "Spin–orbit coupling is left out, which can move the gradients at and beside In. In our tests it moved some heavy elements' by next to nothing, and Bi's in Bi₂Se₃ by over half."], "caution": "Some of these results are doubtful; see the notes after them.", "values": {"sites": {"Sc": {"Vzz_1e21_V_per_m2": -1.19, "asymmetry": 0.0, "isotope": "45Sc", "quadrupole_coupling_size_MHz": 6.34, "highest_NQR_line_MHz": 1.36}, "Zr1": {"Vzz_1e21_V_per_m2": null}, "Zr2": {"Vzz_1e21_V_per_m2": -2.49, "asymmetry": 0.0, "isotope": "91Zr", "quadrupole_coupling_size_MHz": 10.6, "highest_NQR_line_MHz": 3.17}, "Zr3": {"Vzz_1e21_V_per_m2": -1.75, "asymmetry": 0.0, "isotope": "91Zr", "quadrupole_coupling_size_MHz": 7.43, "highest_NQR_line_MHz": 2.23}, "Zr4": {"Vzz_1e21_V_per_m2": -0.71, "asymmetry": 0.52, "isotope": "91Zr", "quadrupole_coupling_size_MHz": 3.04, "highest_NQR_line_MHz": 0.87}, "Zr5": {"Vzz_1e21_V_per_m2": -2.67, "asymmetry": 0.03, "isotope": "91Zr", "quadrupole_coupling_size_MHz": 11.4, "highest_NQR_line_MHz": 3.41}, "In1": {"Vzz_1e21_V_per_m2": 0.0}, "In2": {"Vzz_1e21_V_per_m2": 1.78, "asymmetry": 0.0, "Vzz_axis": "along c", "isotope": "115In", "quadrupole_coupling_size_MHz": 33.3, "highest_NQR_line_MHz": 5.55}}}, "structure": {"cell": {"a": 4.483, "c": 18.012}, "sites": [["Sc", "1a", 0, 0, 0], ["Zr", "1c", 0.5, 0.5, 0], ["Zr", "1d", 0.5, 0.5, 0.5], ["Zr", "2h", 0.5, 0.5, 0.2546], ["Zr", "4i", 0, 0.5, 0.1275], ["Zr", "4i", 0, 0.5, 0.3766], ["In", "1b", 0, 0, 0.5], ["In", "2g", 0, 0, 0.2523]], "relaxed_in": "r²SCAN", "starting_structure": "a calculated one from the Alexandria database"}, "ground_state": {"method": "r²SCAN", "program": "dft", "energy_above_hull_meV_per_atom": 29, "magnetic_order": "none"}, "notes_on_the_results": {"notes": ["In 10²¹ V/m², Vzz comes out as +0.41 (asymmetry 0.00) at Zr1. That isn't given as a value, since it changes much with the k-points.", "By Löwdin's projections, In2's p orbital along the axis of Vzz holds 0.89 electrons, and the two across it 0.91 each on average. These counts move charge from anions to cations, so they compare only between sites with like neighbours, and to about 0.03 electron. In our tests an imbalance of under 0.2 electron followed the gradient poorly.", "At In1, Vzz is under 0.005 in size, and is counted as zero.", "At Sc, Zr2, Zr3, Zr4 and Zr5, a coarser mesh of k-points may change the gradient by up to a quarter, or by 0.04 × 10²¹ V/m² where it is small."]}, "run_times": {"this_property": ["r²SCAN single point with electric field gradients (16 atoms, 512 k-points): 16 s on 16 vCPUs (AMD EPYC).", "r²SCAN single point with electric field gradients (16 atoms, 256 k-points): 32 s on 4 vCPUs (AMD EPYC).", "r²SCAN single point (16 atoms, 676 k-points): 35 s on 16 vCPUs (AMD EPYC).", "Together these used 16 vCPU-minutes."]}}